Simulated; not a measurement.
{"formula": "ZrSi2O6", "space_group": "C2/c", "property": "infrared spectrum", "method": {"name": "r²SCAN, from the harmonic vibrations at Γ and the Born charges", "program": "dft", "known_error": "In our tests of r²SCAN on 200 measured infrared and Raman lines of 41 crystals, half of the frequencies were within 1.6% and nine in ten within 7%, soft ones worst, but no intensity was compared with a measurement."}, "notes": ["By symmetry, the optical modes are 13Ag + 14Bg, seen in Raman spectra alone; and 12Au + 12Bu, seen in infrared spectra alone.", "Only a few kinds of bond are examined in naming a mode's motion, so it may also stretch others.", "The lines are at their harmonic, transverse frequencies. Stability away from Γ wasn't calculated. Intensities are areas, averaged over directions and for a mole of the formula as it's written. A relative one has the largest as 100, and is null where symmetry forbids the line. Brackets give the direction of the field that is absorbed. Only the main shares of the kinetic energy are given.", "The remaining notes are on the crystal's structure and ground state.", "The gap in r²SCAN is typically 20 to 30% too narrow, by our tests."], "caution": "Some of these results are doubtful; see the notes after them.", "structure": {"cell": {"a": 9.901, "b": 9.202, "c": 5.373, "beta": 109.2}, "sites": [["Zr", "4e", 0, 0.1175, 0.25], ["Si", "8f", 0.2011, 0.4208, 0.2432], ["O", "8f", 0.1228, 0.0643, 0.6418], ["O", "8f", 0.1447, 0.2553, 0.2124], ["O", "8f", 0.1442, 0.4998, 0.9595]], "relaxed_in": "r²SCAN", "starting_structure": "a calculated one from the Alexandria database"}, "values": {"infrared_active_lines": 24, "strongest_line_cm-1": 824, "its_intensity_km_per_mol": 1838, "total_intensity_km_per_mol": 9065, "highest_polar_longitudinal_frequency_cm-1": 1186, "lines": [{"frequency_cm-1": 96, "symmetry": "Bg", "relative_intensity": null, "raman_active": true, "kinetic_energy": "O 55%, Si 35%"}, {"frequency_cm-1": 110, "symmetry": "Bu (⊥ b)", "relative_intensity": 0, "raman_active": false, "kinetic_energy": "O 80%"}, {"frequency_cm-1": 116, "symmetry": "Ag", "relative_intensity": null, "raman_active": true, "kinetic_energy": "O 77%, Si 23%"}, {"frequency_cm-1": 141, "symmetry": "Bg", "relative_intensity": null, "raman_active": true, "kinetic_energy": "Zr 65%, O 31%"}, {"frequency_cm-1": 157, "symmetry": "Ag", "relative_intensity": null, "raman_active": true, "kinetic_energy": "O 71%, Si 19%"}, {"frequency_cm-1": 169, "symmetry": "Au (∥ b)", "relative_intensity": 3, "raman_active": false, "kinetic_energy": "O 58%, Zr 28%"}, {"frequency_cm-1": 176, "symmetry": "Ag", "relative_intensity": null, "raman_active": true, "kinetic_energy": "Zr 40%, O 34%, Si 26%"}, {"frequency_cm-1": 190, "symmetry": "Bu (⊥ b)", "relative_intensity": 3, "raman_active": false, "kinetic_energy": "O 67%, Zr 22%"}, {"frequency_cm-1": 214, "symmetry": "Ag", "relative_intensity": null, "raman_active": true, "kinetic_energy": "O 53%, Zr 28%, Si 18%"}, {"frequency_cm-1": 215, "symmetry": "Bg", "relative_intensity": null, "raman_active": true, "kinetic_energy": "Zr 77%, O 18%"}, {"frequency_cm-1": 229, "symmetry": "Bu (⊥ b)", "relative_intensity": 3, "raman_active": false, "kinetic_energy": "O 50%, Zr 36%"}, {"frequency_cm-1": 245, "symmetry": "Au (∥ b)", "relative_intensity": 1, "raman_active": false, "kinetic_energy": "O 89%"}, {"frequency_cm-1": 263, "symmetry": "Bg", "relative_intensity": null, "raman_active": true, "kinetic_energy": "O 90%"}, {"frequency_cm-1": 276, "symmetry": "Bu (⊥ b)", "relative_intensity": 22, "raman_active": false, "kinetic_energy": "O 74%"}, {"frequency_cm-1": 292, "symmetry": "Bg", "relative_intensity": null, "raman_active": true, "kinetic_energy": "O 81%"}, {"frequency_cm-1": 295, "symmetry": "Au (∥ b)", "relative_intensity": 0, "raman_active": false, "kinetic_energy": "O 88%"}, {"frequency_cm-1": 330, "symmetry": "Ag", "relative_intensity": null, "raman_active": true, "kinetic_energy": "O 89%"}, {"frequency_cm-1": 338, "symmetry": "Bg", "relative_intensity": null, "raman_active": true, "kinetic_energy": "O 85%"}, {"frequency_cm-1": 349, "symmetry": "Bg", "relative_intensity": null, "raman_active": true, "kinetic_energy": "O 91%"}, {"frequency_cm-1": 357, "symmetry": "Bu (⊥ b)", "relative_intensity": 7, "raman_active": false, "kinetic_energy": "O 82%"}, {"frequency_cm-1": 365, "symmetry": "Ag", "relative_intensity": null, "raman_active": true, "kinetic_energy": "O 86%"}, {"frequency_cm-1": 373, "symmetry": "Bu (⊥ b)", "relative_intensity": 0, "raman_active": false, "kinetic_energy": "O 76%, Si 19%"}, {"frequency_cm-1": 374, "symmetry": "Au (∥ b)", "relative_intensity": 23, "raman_active": false, "kinetic_energy": "O 77%, Zr 15%"}, {"frequency_cm-1": 384, "symmetry": "Ag", "relative_intensity": null, "raman_active": true, "kinetic_energy": "O 79%, Si 20%"}, {"frequency_cm-1": 384, "symmetry": "Au (∥ b)", "relative_intensity": 10, "raman_active": false, "kinetic_energy": "O 82%, Si 16%"}, {"frequency_cm-1": 448, "symmetry": "Bu (⊥ b)", "relative_intensity": 61, "raman_active": false, "kinetic_energy": "O 77%, Si 18%"}, {"frequency_cm-1": 453, "symmetry": "Bg", "relative_intensity": null, "raman_active": true, "kinetic_energy": "O 52%, Si 37%"}, {"frequency_cm-1": 454, "symmetry": "Au (∥ b)", "relative_intensity": 4, "raman_active": false, "kinetic_energy": "O 66%, Si 30%"}, {"frequency_cm-1": 487, "symmetry": "Ag", "relative_intensity": null, "raman_active": true, "kinetic_energy": "O 84%, Si 16%"}, {"frequency_cm-1": 508, "symmetry": "Au (∥ b)", "relative_intensity": 0, "raman_active": false, "kinetic_energy": "O 67%, Si 27%"}, {"frequency_cm-1": 532, "symmetry": "Bg", "relative_intensity": null, "raman_active": true, "kinetic_energy": "O 87%"}, {"frequency_cm-1": 584, "symmetry": "Ag", "relative_intensity": null, "raman_active": true, "kinetic_energy": "O 55%, Si 35%"}, {"frequency_cm-1": 585, "symmetry": "Au (∥ b)", "relative_intensity": 23, "raman_active": false, "kinetic_energy": "O 85%, Si 15%"}, {"frequency_cm-1": 589, "symmetry": "Bg", "relative_intensity": null, "raman_active": true, "kinetic_energy": "O 63%, Si 28%"}, {"frequency_cm-1": 591, "symmetry": "Bu (⊥ b)", "relative_intensity": 6, "raman_active": false, "kinetic_energy": "O 56%, Si 28%, Zr 16%"}, {"frequency_cm-1": 648, "symmetry": "Bu (⊥ b)", "relative_intensity": 21, "raman_active": false, "kinetic_energy": "O 53%, Si 46%"}, {"frequency_cm-1": 689, "symmetry": "Ag", "relative_intensity": null, "raman_active": true, "kinetic_energy": "O 59%, Si 40%"}, {"frequency_cm-1": 803, "symmetry": "Au (∥ b)", "relative_intensity": 0, "raman_active": false, "kinetic_energy": "Si 78%, O 22%", "motion": "stretches Si–O"}, {"frequency_cm-1": 806, "symmetry": "Bg", "relative_intensity": null, "raman_active": true, "kinetic_energy": "Si 76%, O 24%", "motion": "stretches Si–O"}, {"frequency_cm-1": 820, "symmetry": "Au (∥ b)", "relative_intensity": 1, "raman_active": false, "kinetic_energy": "O 63%, Si 36%", "motion": "stretches Si–O"}, {"frequency_cm-1": 824, "symmetry": "Bu (⊥ b)", "relative_intensity": 100, "raman_active": false, "kinetic_energy": "O 61%, Si 39%", "motion": "stretches Si–O"}, {"frequency_cm-1": 840, "symmetry": "Bg", "relative_intensity": null, "raman_active": true, "kinetic_energy": "O 66%, Si 34%", "motion": "stretches Si–O"}, {"frequency_cm-1": 891, "symmetry": "Ag", "relative_intensity": null, "raman_active": true, "kinetic_energy": "O 62%, Si 37%", "motion": "stretches Si–O"}, {"frequency_cm-1": 941, "symmetry": "Bg", "relative_intensity": null, "raman_active": true, "kinetic_energy": "O 70%, Si 30%", "motion": "stretches Si–O"}, {"frequency_cm-1": 990, "symmetry": "Bu (⊥ b)", "relative_intensity": 20, "raman_active": false, "kinetic_energy": "O 72%, Si 28%", "motion": "stretches Si–O"}, {"frequency_cm-1": 995, "symmetry": "Au (∥ b)", "relative_intensity": 89, "raman_active": false, "kinetic_energy": "O 75%, Si 25%", "motion": "stretches Si–O"}, {"frequency_cm-1": 1038, "symmetry": "Ag", "relative_intensity": null, "raman_active": true, "kinetic_energy": "O 76%, Si 24%", "motion": "stretches Si–O"}, {"frequency_cm-1": 1060, "symmetry": "Bu (⊥ b)", "relative_intensity": 76, "raman_active": false, "kinetic_energy": "O 74%, Si 26%", "motion": "stretches Si–O"}, {"frequency_cm-1": 1063, "symmetry": "Ag", "relative_intensity": null, "raman_active": true, "kinetic_energy": "O 74%, Si 26%", "motion": "stretches Si–O"}, {"frequency_cm-1": 1105, "symmetry": "Au (∥ b)", "relative_intensity": 20, "raman_active": false, "kinetic_energy": "O 89%", "motion": "stretches Si–O"}, {"frequency_cm-1": 1110, "symmetry": "Bg", "relative_intensity": null, "raman_active": true, "kinetic_energy": "O 88%", "motion": "stretches Si–O"}]}, "ground_state": {"method": "r²SCAN", "program": "dft", "energy_above_hull_meV_per_atom": 58, "magnetic_order": "none"}, "notes_on_the_results": {"notes": ["The second strongest line, at 995 cm⁻¹, is 89% as strong as the strongest, so a small error could make them change places.", "The Born charges, as means over directions and each element's atoms, are 4.76 for Zr, 3.63 for Si and −2.00 for O. A line's dipole needn't follow from the mean Born charges, since their principal values run from 2.96 to 4.35 for Si and from −3.95 to −1.06 for O."]}, "run_times": {"this_property": ["r²SCAN DFPT Γ-point phonons, permittivity and Born charges with their ground state (18 atoms, 45 k-points, further k-points of its own for the field's response): 26 s on 16 vCPUs (AMD EPYC)."]}}